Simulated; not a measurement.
{"formula": "Ni5Zn2Si", "space_group": "I4/mmm", "property": "electric field gradients and quadrupole couplings", "method": {"name": "r²SCAN", "program": "our DFT code", "known_error": "In our tests on 74 crystals, 83 quadrupole couplings of various elements lay typically 10% from the measured ones, and within 25% four times in five, though small ones can be far off."}, "notes": ["The gradients are for atoms at rest. Vzz is the tensor's principal value of largest size. A coupling is the size of eQVzz/h, for the isotope's tabulated quadrupole moment Q (Stone, IAEA, INDC(NDS)-0833, 2021). A site's number counts its element's sites in the structure's order."], "caution": "Some of these results are doubtful; see the notes after them.", "structure": {"cell": {"a": 3.671, "c": 13.079}, "sites": [["Ni", "2a", 0, 0, 0], ["Ni", "8g", 0, 0.5, 0.1183], ["Zn", "4e", 0, 0, 0.2473], ["Si", "2b", 0, 0, 0.5]], "relaxed_in": "r²SCAN", "starting_structure": "a calculated one from the Alexandria database"}, "values": {"sites": {"Ni1": {"Vzz_1e21_V_per_m2": -4.4, "asymmetry": 0.0, "isotope": "61Ni", "quadrupole_coupling_size_MHz": 17.3, "highest_NQR_line_MHz": 8.63}, "Ni2": {"Vzz_1e21_V_per_m2": -4.02, "asymmetry": 0.31, "isotope": "61Ni", "quadrupole_coupling_size_MHz": 15.7, "highest_NQR_line_MHz": 7.99}, "Zn": {"Vzz_1e21_V_per_m2": -1.57, "asymmetry": 0.0, "Vzz_axis": "along c", "isotope": "67Zn", "quadrupole_coupling_size_MHz": 4.64, "highest_NQR_line_MHz": 1.39}, "Si": {"Vzz_1e21_V_per_m2": -0.2, "asymmetry": 0.0}}}, "ground_state": {"method": "r²SCAN", "program": "our DFT code", "energy_above_hull_meV_per_atom": 39, "magnetic_order": "none"}, "notes_on_the_results": {"notes": ["The gradient at Ni1 and Ni2 is less sure than the known error says. In our repeats of gradients over 0.3 × 10²¹ V/m² that passed our other checks, our DFT code's and VASP's sizes differed by over a quarter at 17 of 48 sites of Ni and 12 of 44 of Ir, against 4% of all others.", "At Ni1, Ni2 and Si, a coarser mesh of k-points may change the gradient by up to a quarter, or by 0.04 × 10²¹ V/m² where it is small."]}, "run_times": {"this_property": ["Our DFT code, r²SCAN single point with electric field gradients (8 atoms, 4,608 k-points): 19 s on 16 vCPUs (AMD EPYC).", "Our DFT code, r²SCAN single point with electric field gradients (8 atoms, 2,304 k-points): 35 s on 4 vCPUs (AMD EPYC).", "Together these used 7.4 vCPU-minutes."]}}